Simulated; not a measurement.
{"material": "amorphous Si₇₆Al₁₆Sr₈ oxide", "family": "silicate glasses and oxynitrides", "design": {"base": "Si", "second": "Sr", "second_percent": 8, "third": "Al", "third_percent": 16, "fourth": null, "fourth_percent": 0, "nitrogen": 0}, "nominal_atomic_percent": {"Al": 5.63, "O": 64.79, "Si": 26.76, "Sr": 2.82}, "method": "One cell of this glass, which learned potentials quenched from the melt and DFT then relaxed. One cell's values scatter about the glass's. Springs kept the hot anions from pairing. So fast a quench leaves more disorder than a real glass has, and the composition may really crystallise or unmix. VASP then calculated the cells in r²SCAN+rVV10 at one k-point, without spin. A cell counts as relaxed if no force is over 0.15 eV/Å. A learned potential proposes how the ions follow a strain or a field, and directions in which it slides are pinned. That can leave one cell's modulus a fifth too high. The moduli are Voigt's averages, an upper bound. Neighbours are counted within 1.32 times the cation's usual distance to its three nearest anions, and their means are over the cations. The mean bond length averages each kind of bond's median. The formation energy is from the elements' crystals and molecules, whose runs had their own cutoff and k-meshes, with no correction. The electrons' responses are plain r²SCAN's. The spectrum is of independent electrons on a finer mesh, with the empty bands raised by HSE06's shift. Tauc's line is fitted where α is 30,000 to 200,000 per cm, and no gap is given where it ends well below the cells' lowest transitions. The index is at 633 nm, from ε∞ in a finite field, with that spectrum's dispersion.", "check_against_measurements": {"summary": "Against measurements on dense films and bulk glasses of oxides and oxynitrides, this method's mean error, and its root-mean-square error in a change, were: density 1% low and 5% (45 cases); Young's modulus 18% low and 21% (29 cases); index 1% high and 3% (34 cases); dielectric constant κ 3% low and 37% (76 cases); Tauc gap 13% low and 23% (31 cases, and 1 with no value). Over amorphous materials of all sorts, they were 1% high and 2% for 50 bond lengths, and 1% high and 13% for 53 coordination numbers. No formation energy or thermal conductivity was compared.", "properties": {"density": {"bar": "met", "least_change_taken_as_resolved": "12%"}, "Young's modulus": {"bar": "missed, with an error in a change of 21% (23% among films), against a bar of 11% and 64% for predicting no change", "least_change_taken_as_resolved": "26%"}, "refractive index": {"bar": "missed, with an error in a change of 4.1% among films, against a bar of 3.5% and 19% for predicting no change", "least_change_taken_as_resolved": "7%"}, "dielectric constant κ": {"bar": "missed, with an error in a change of 37% (45% among films), against a bar of 15% and 90% for predicting no change", "least_change_taken_as_resolved": "57%"}, "Tauc gap": {"bar": "missed, with an error in a change of 23%, against a bar of 9% and 39% for predicting no change", "least_change_taken_as_resolved": "26%"}, "mean bond length": {"bar": "missed, with an error in a change of 2.7% among films, against a bar of 2% and 22% for predicting no change", "least_change_taken_as_resolved": "4%"}, "mean coordination number": {"bar": "missed, with an error in a change of 13% (15% among films), against a bar of 10% and 69% for predicting no change", "least_change_taken_as_resolved": "17%"}}}, "atoms_in_the_cell": {"Al": 6, "O": 66, "Si": 27, "Sr": 3}, "density_g_per_cm3": 2.4, "youngs_modulus_gpa": 73.98, "mean_coordination": 4.25, "mean_bond_length_angstrom": 1.781, "formation_energy_ev_per_atom": -3.037, "static_dielectric_constant": 4.517, "refractive_index": 1.487, "tauc_gap_ev": 6.88, "bulk_modulus_gpa": 44.16, "shear_modulus_gpa": 30.3, "electronic_dielectric_constant": 2.186, "hse06_gap_between_levels_at_gamma_ev": 5.698, "failures": [], "structure_from_the_learned_potential": {"cubic_cell_side_angstrom": 11.647, "positions_angstrom": {"Al": [[7.754, 1.88, 1.111], [8.916, 4.66, 1.55], [7.986, 8.195, 11.311], [11.588, 5.914, 0.166], [9.605, 1.844, 6.772], [5.61, 4.077, 0.753]], "O": [[0.685, 11.161, 1.029], [6.227, 11.554, 7.306], [10.946, 1.745, 0.788], [3.841, 2.043, 10.274], [2.277, 8.71, 5.834], [1.048, 3.85, 4.089], [8.624, 2.755, 5.355], [1.248, 8.7, 3.451], [2.074, 6.183, 3.571], [5.308, 4.784, 10.861], [1.217, 1.631, 2.653], [9.312, 4.204, 3.171], [2.049, 9.45, 8.502], [11.287, 8.338, 5.512], [2.061, 6.851, 8.348], [9.065, 8.229, 9.959], [11.211, 5.982, 4.351], [5.408, 11.645, 11.12], [8.827, 3.132, 0.361], [0.73, 10.702, 5.045], [11.332, 7.375, 1.154], [6.686, 7.0, 11.209], [4.103, 7.083, 11.191], [9.133, 8.816, 0.918], [2.169, 0.026, 9.856], [6.269, 6.663, 3.033], [0.631, 4.733, 8.429], [6.012, 2.373, 0.32], [6.152, 1.718, 9.282], [2.795, 7.798, 1.509], [10.734, 6.183, 10.339], [6.149, 2.842, 6.448], [4.562, 7.406, 6.383], [10.46, 0.465, 6.172], [10.81, 4.461, 0.826], [7.102, 7.385, 7.189], [8.924, 6.361, 1.271], [1.15, 0.051, 7.429], [1.477, 5.619, 6.081], [5.359, 9.161, 8.127], [7.85, 4.904, 6.642], [10.638, 2.085, 3.901], [8.382, 1.376, 7.869], [3.227, 4.527, 7.732], [9.021, 6.973, 5.508], [3.814, 8.201, 3.841], [7.856, 0.319, 0.402], [8.158, 1.862, 2.799], [1.128, 1.579, 5.32], [11.425, 8.237, 8.929], [3.74, 11.336, 7.784], [5.304, 6.622, 8.899], [9.86, 7.97, 3.303], [10.866, 3.165, 10.15], [4.661, 9.929, 5.739], [1.476, 2.401, 9.144], [1.726, 8.159, 10.69], [1.774, 1.813, 0.152], [7.117, 4.459, 1.664], [4.802, 4.532, 2.232], [10.859, 2.745, 7.56], [1.692, 5.779, 0.078], [6.817, 9.515, 11.58], [6.653, 4.316, 4.309], [7.508, 11.152, 9.576], [9.485, 6.494, 8.016]], "Si": [[5.583, 7.602, 7.657], [7.197, 3.725, 5.718], [8.358, 6.414, 6.856], [5.404, 6.337, 10.485], [9.821, 7.602, 1.741], [10.45, 3.07, 0.039], [1.918, 5.367, 7.639], [10.341, 7.297, 4.681], [0.38, 0.302, 6.014], [0.094, 3.26, 8.774], [1.044, 5.379, 4.562], [5.036, 10.48, 7.238], [2.551, 7.109, 0.019], [0.748, 1.066, 1.206], [6.171, 5.095, 2.967], [2.422, 7.663, 3.082], [2.254, 1.592, 10.306], [6.956, 11.031, 11.109], [0.592, 2.314, 3.968], [7.14, 0.642, 8.462], [3.846, 8.53, 5.459], [5.33, 1.551, 10.682], [10.139, 7.224, 9.297], [0.938, 9.134, 4.989], [1.395, 8.094, 9.062], [9.161, 2.723, 3.726], [2.243, 11.022, 8.374]], "Sr": [[4.21, 2.525, 7.553], [11.225, 9.611, 11.464], [5.408, 8.22, 1.641]]}}, "structure_relaxed_by_dft": {"cubic_cell_side_angstrom": 11.571, "positions_angstrom": {"Al": [[7.719, 1.906, 1.087], [8.796, 4.751, 1.435], [8.051, 7.99, 11.408], [0.027, 5.849, 0.171], [9.495, 1.92, 6.686], [5.513, 4.057, 0.754]], "O": [[0.649, 11.092, 0.985], [6.152, 11.5, 7.277], [10.801, 1.763, 0.816], [3.807, 1.959, 10.261], [2.223, 8.64, 5.809], [1.325, 3.754, 4.118], [8.557, 2.887, 5.306], [1.162, 8.604, 3.434], [2.115, 6.133, 3.475], [5.203, 4.739, 10.782], [1.183, 1.579, 2.647], [9.197, 4.37, 3.082], [2.049, 9.372, 8.444], [11.186, 8.116, 5.528], [2.177, 6.791, 8.322], [9.123, 8.128, 10.031], [11.24, 5.749, 4.406], [5.43, 11.506, 11.073], [8.725, 3.188, 0.288], [0.55, 10.544, 5.049], [11.333, 7.28, 1.176], [6.655, 6.924, 11.12], [4.096, 7.098, 11.085], [9.216, 8.877, 1.016], [2.067, 0.007, 9.828], [6.168, 6.724, 2.953], [0.688, 4.717, 8.297], [5.968, 2.348, 0.363], [6.113, 1.702, 9.255], [2.762, 7.809, 1.465], [10.792, 6.077, 10.246], [6.03, 2.706, 6.245], [4.532, 7.371, 6.309], [10.282, 0.508, 6.079], [10.711, 4.468, 0.826], [7.069, 7.416, 7.118], [8.832, 6.48, 1.045], [0.999, 11.56, 7.424], [1.71, 5.614, 6.023], [5.261, 9.119, 8.098], [7.568, 4.837, 6.755], [10.609, 2.325, 3.917], [8.298, 1.448, 7.809], [3.325, 4.454, 7.768], [8.982, 6.64, 5.513], [3.756, 8.216, 3.792], [7.868, 0.351, 0.379], [8.149, 1.979, 2.764], [1.101, 1.484, 5.303], [11.367, 8.102, 8.758], [3.649, 11.307, 7.745], [5.287, 6.559, 8.807], [9.787, 7.679, 3.332], [10.832, 3.16, 10.071], [4.575, 9.914, 5.707], [1.49, 2.381, 9.041], [1.669, 8.08, 10.611], [1.68, 1.863, 0.143], [7.021, 4.54, 1.609], [4.72, 4.519, 2.24], [10.782, 2.763, 7.478], [1.767, 5.693, 0.091], [6.918, 9.409, 11.549], [6.594, 4.415, 4.283], [7.509, 11.068, 9.497], [9.332, 6.362, 8.062]], "Si": [[5.537, 7.575, 7.594], [7.055, 3.722, 5.672], [8.228, 6.304, 6.883], [5.371, 6.289, 10.397], [9.842, 7.588, 1.744], [10.358, 3.084, 0.021], [2.044, 5.321, 7.598], [10.296, 7.019, 4.706], [0.272, 0.255, 5.985], [0.121, 3.264, 8.679], [1.211, 5.293, 4.541], [4.95, 10.44, 7.21], [2.555, 7.07, 0.001], [0.686, 1.066, 1.194], [6.081, 5.154, 2.931], [2.389, 7.642, 3.031], [2.21, 1.58, 10.248], [6.998, 10.917, 11.047], [0.651, 2.305, 3.974], [7.098, 0.649, 8.412], [3.792, 8.501, 5.413], [5.305, 1.495, 10.657], [10.109, 7.116, 9.256], [0.854, 8.994, 4.986], [1.406, 8.004, 8.974], [9.115, 2.896, 3.684], [2.159, 10.948, 8.335]], "Sr": [[4.175, 2.416, 7.485], [11.147, 9.579, 11.278], [5.33, 8.314, 1.583]]}}, "run_times": ["melt and quench on the learned potential PET-MAD-S 1.6 (with VASP's single points, to correct its pressure), 6 runs (97 to 102 atoms): 6,023 to 7,914 s each on 4 vCPUs (AMD EPYC).", "r²SCAN+rVV10 relaxation in VASP, 6 runs (97 to 102 atoms): 330 to 1,277 s each on 16 vCPUs (AMD EPYC).", "r²SCAN response to a field in VASP, 4 runs (100 to 102 atoms): 683 to 3,216 s each on 16 vCPUs (AMD EPYC, Intel Xeon).", "r²SCAN+rVV10 force constants in VASP, 4 runs (100 to 102 atoms): 609 to 1,008 s each on 16 vCPUs (AMD EPYC).", "r²SCAN+rVV10 elastic constants in VASP, 5 runs (100 to 102 atoms): 735 to 2,408 s each on 16 vCPUs (AMD EPYC, Intel Xeon).", "HSE06 levels in VASP, 4 runs (100 to 102 atoms): 169 to 214 s each on 16 vCPUs (AMD EPYC).", "r²SCAN optical spectrum in VASP, 4 runs (100 to 102 atoms): 402 to 1,119 s each on 16 vCPUs (AMD EPYC).", "r²SCAN response to a field in VASP (again, by damped steps, as the Born charges had missed their sum rule), 2 runs (102 atoms): 1,394 to 2,689 s each on 16 vCPUs (AMD EPYC, Intel Xeon).", "r²SCAN+rVV10 elastic constants in VASP, with no result: 1,082 s on 16 vCPUs (AMD EPYC)."]}